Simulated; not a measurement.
{"formula": "ZrO2", "space_group": "Pca2_1", "property": "a dopant's or impurity's charge states, levels and formation energy", "of": {"defect": "interstitial Ar"}, "series": ["Guests between the atoms in ZrO2 (Pca2_1)", "Ar between the atoms in different crystals"], "results": {"r²SCAN": {"method": {"name": "r²SCAN supercell at one k-point, searched from several starting structures in PBEsol, corrected for its size, and set against HSE06's band edges, with the energies of the states that are stable or nearly so from a larger supercell of 192 atoms", "program": "VASP 6.6.1 for the supercells and the alignment of the band edges, and our DFT code for the host's permittivities, gap in HSE06 and competing phases, with our own scripts for the search, the relaxations and the size correction", "known_error": "As it's run here, against 10 measured levels of interstitials (all in Si or Ge), this method was 0.08 eV off on average, or 7% of the gap (18% at worst), where guessing mid-gap is 27% off. Any that it didn't find in the gap (2) count as at its edge. That passed our mark. The tests of the method as it's run here weren't blind: the calculation, and our rules for which values count, were refined after results on those cases had been seen, though nothing was fitted to them. Formation energies were checked only for 8 interstitial 3d metals in Si, and were 0.43 eV (16%) from measured ones on average, and mostly too low.", "formation_energies": "They are VASP's, all lowered by 0.07 eV, which is our DFT code's difference from it on single points at a charge of 0, each with its own elements. That is because VASP's PAW files here are lighter."}, "values": {"host_band_gap_in_HSE06_eV": 5.5, "stable_charges": [3, 2, 0, -1, -2], "further_charges_may_be_stable": true, "transition_levels": [{"charges": "+3/+2", "above_valence_band_eV": 0.6, "below_conduction_band_eV": 4.9}, {"charges": "+2/0", "above_valence_band_eV": 1.67, "below_conduction_band_eV": 3.83}, {"charges": "0/-1", "above_valence_band_eV": 4.56, "below_conduction_band_eV": 0.94}, {"charges": "-1/-2", "above_valence_band_eV": 4.79, "below_conduction_band_eV": 0.71}], "formation_energy_with_fermi_level_at_valence_band_top_eV": {"+3": 2.93, "+2": 3.53, "+1": 5.63, "0": 6.87, "-1": 11.43, "-2": 16.21}, "formation_energy_with_fermi_level_in_mid_gap_eV": 6.87, "growth_for_these_energies": {"favours_the_defect": "most", "chemical_potentials_from_elements_at_0_K_eV": {"Ar": 0.0}, "in_equilibrium_with": ["elemental Ar"]}, "unpaired_electrons": {"+3": 1, "+2": 0, "0": 0, "-1": 1, "-2": null}, "capture_of_a_carrier": {"charge_before": 2, "captures": "electron", "zero_phonon_line_eV": 3.4, "relaxation_energy_eV": null, "mean_phonon_energy_meV": null, "huang_rhys_factor": null, "classical_barrier_to_nonradiative_capture_eV": null, "emission_peak_if_radiative_eV": null, "emission_width_at_300_K_eV": null}}, "bader_charges": {"method": "Bader's partition of r²SCAN's density in our DFT code, on VASP's structures and spins, in units of e. They are usually much smaller than formal charges.", "by_the_cell's_charge": {"+4": {"guest": -0.02, "nearest_neighbours": [{"element": "Zr", "count": 3, "mean_charge": 2.65, "in_the_perfect_crystal": 2.69}, {"element": "O", "count": 8, "mean_charge": -1.18, "in_the_perfect_crystal": -1.35}]}, "+3": {"guest": -0.03, "nearest_neighbours": [{"element": "Zr", "count": 3, "mean_charge": 2.64, "in_the_perfect_crystal": 2.69}, {"element": "O", "count": 9, "mean_charge": -1.24, "in_the_perfect_crystal": -1.35}]}, "+2": {"guest": -0.03, "nearest_neighbours": [{"element": "Zr", "count": 3, "mean_charge": 2.64, "in_the_perfect_crystal": 2.69}, {"element": "O", "count": 9, "mean_charge": -1.27, "in_the_perfect_crystal": -1.35}]}, "0": {"guest": -0.04, "nearest_neighbours": [{"element": "Zr", "count": 3, "mean_charge": 2.64, "in_the_perfect_crystal": 2.69}, {"element": "O", "count": 8, "mean_charge": -1.33, "in_the_perfect_crystal": -1.35}]}, "−1": {"guest": -0.05, "nearest_neighbours": [{"element": "Zr", "count": 3, "mean_charge": 2.53, "in_the_perfect_crystal": 2.69}, {"element": "O", "count": 8, "mean_charge": -1.34, "in_the_perfect_crystal": -1.35}]}, "−2": {"guest": -0.05, "nearest_neighbours": [{"element": "Zr", "count": 3, "mean_charge": 2.43, "in_the_perfect_crystal": 2.69}, {"element": "O", "count": 8, "mean_charge": -1.34, "in_the_perfect_crystal": -1.35}]}}}, "second_code": {"method": "Our DFT code repeated the stable states in r²SCAN as single points on VASP's structures and spins, with its own PAW files and its own energies of the elements. It then searched each for a lower electronic state, with the spin free and the atoms held. The structures, the band edges, any change in a larger supercell and any hydrogen-like estimate are taken from the first calculation, so those aren't checked.", "levels_above_valence_band": {"(+3/+2)": {"VASP_eV": 0.6, "dft_eV": 0.66, "difference_as_percent_of_the_gap": 1.0}, "(+2/0)": {"VASP_eV": 1.67, "dft_eV": 1.69, "difference_as_percent_of_the_gap": 0.3}, "(0/−1)": {"VASP_eV": 4.56, "dft_eV": 4.57, "difference_as_percent_of_the_gap": 0.1}, "(−1/−2)": {"VASP_eV": 4.79, "dft_eV": 4.79, "difference_as_percent_of_the_gap": -0.1}}, "formation_energy_from_the_elements_in_mid_gap": {"VASP_eV": 6.93, "dft_eV": 6.87, "difference_as_percent": -0.9}, "search_by_charge": {"+4": "It found no state more than 0.05 eV lower.", "+3": "It found no state more than 0.05 eV lower.", "+2": "It found no state more than 0.05 eV lower.", "0": "It found no state more than 0.05 eV lower.", "−1": "It found no state more than 0.05 eV lower.", "−2": "It found no state more than 0.05 eV lower."}}, "g0w0": {"method": "Our DFT code ran G₀W₀ from r²SCAN, without spin–orbit coupling, on the host's own cell, with a k-mesh of 3×3×3, and on the defect's closed shells, with the supercell's 96 sites and one k-point. A closed shell's quasiparticle gives the level with the atoms held, and our own code corrects that for the cell's size, taking its charge as a point. VASP's energy of the relaxation that follows is added where an electron leaves, and subtracted where one arrives. A level that takes several electrons at once is the mean of its steps. These levels weren't converged in the cell's size or checked against measurements, and a d or f level can depend strongly on the functional from which G₀W₀ starts.", "host's_gap_eV": 5.74, "levels": {"(+3/+2)": {"r²SCAN's_level_as_percent_of_HSE06's_gap": 11, "no_value_in_G₀W₀": "Some of the charge went to a band."}, "(+2/0)": {"r²SCAN's_level_as_percent_of_HSE06's_gap": 30, "G₀W₀'s_level_above_its_valence_band_eV": 1.69, "as_percent_of_its_gap": 29, "steps": [{"from_charge": 2, "to_charge": 1, "G₀W₀'s_level_with_the_atoms_held_eV": 5.37, "r²SCAN's_relaxation_energy_eV": 2.87, "change_in_a_larger_supercell_eV": -0.09, "doubt": "With the atoms held in the first supercell, the carrier may be mixed with its band, so this relaxation energy isn't settled, and the level is less sure."}, {"from_charge": 0, "to_charge": 1, "G₀W₀'s_level_with_the_atoms_held_eV": 0.17, "r²SCAN's_relaxation_energy_eV": 0.87, "change_in_a_larger_supercell_eV": -0.07}]}, "(0/−1)": {"r²SCAN's_level_as_percent_of_HSE06's_gap": 83, "G₀W₀'s_level_above_its_valence_band_eV": 4.86, "as_percent_of_its_gap": 85, "steps": [{"from_charge": 0, "to_charge": -1, "G₀W₀'s_level_with_the_atoms_held_eV": 5.57, "r²SCAN's_relaxation_energy_eV": 0.69, "change_in_a_larger_supercell_eV": -0.02}]}, "(−1/−2)": {"r²SCAN's_level_as_percent_of_HSE06's_gap": 87, "G₀W₀'s_level_above_its_valence_band_eV": 4.79, "as_percent_of_its_gap": 83, "steps": [{"from_charge": -2, "to_charge": -1, "G₀W₀'s_level_with_the_atoms_held_eV": 3.77, "r²SCAN's_relaxation_energy_eV": 1.09, "change_in_a_larger_supercell_eV": -0.07}]}}}}, "HSE06": {"method": {"name": "HSE06 supercell at one k-point, with the atoms relaxed from where r²SCAN left them after a search in PBEsol, and corrected for its size, with r²SCAN's changes of energy in a larger supercell of 192 atoms", "program": "Our DFT code, after the semilocal runs in VASP 6.6.1, with our own scripts for the search, the relaxations and the size correction", "known_error": "As it's run here, against 9 measured levels of interstitials (all in Si or Ge), this method was 0.13 eV off on average, or 12% of the gap (28% at worst), where guessing mid-gap is 26% off. Any that it didn't find in the gap (2) count as at its edge. That missed our pass mark, since it lacked over a fifth of the levels. It gave no value for 1 more. The tests of the method as it's run here weren't blind: the calculation, and our rules for which values count, were refined after results on those cases had been seen, though nothing was fitted to them."}, "values": {"host_band_gap_eV": 5.53, "stable_charges": null, "transition_levels": [{"charges": "+2/0", "above_valence_band_eV": 1.77, "below_conduction_band_eV": 3.76}, {"charges": "0/-1", "above_valence_band_eV": 4.7, "below_conduction_band_eV": 0.83}, {"charges": "-1/-2", "above_valence_band_eV": 4.86, "below_conduction_band_eV": 0.67}], "capture_of_a_carrier": {"charge_before": -1, "captures": "hole", "zero_phonon_line_eV": 4.7, "relaxation_energy_eV": 1.06, "mean_phonon_energy_meV": 62, "huang_rhys_factor": 17.1, "classical_barrier_to_nonradiative_capture_eV": 3.11, "emission_peak_if_radiative_eV": 3.63, "emission_width_at_300_K_eV": 0.66}}}, "DD-RSH-CAM": {"method": {"name": "DD-RSH-CAM supercell at one k-point, with the atoms relaxed from where r²SCAN left them after a search in PBEsol, and corrected for its size, with r²SCAN's changes of energy in a larger supercell of 192 atoms", "program": "Our DFT code, after the semilocal runs in VASP 6.6.1, with our own scripts for the search, the relaxations and the size correction", "known_error": "As it's run here, against 9 measured levels of interstitials (all in Si or Ge), this method was 0.23 eV off on average, or 20% of the gap (54% at worst), and mostly too high, where guessing mid-gap is 26% off. Any that it didn't find in the gap (2) count as at its edge. That missed our pass mark, since it lacked over a fifth of the levels. It gave no value for 1 more. The tests of the method as it's run here weren't blind: the calculation, and our rules for which values count, were refined after results on those cases had been seen, though nothing was fitted to them."}, "values": {"host_band_gap_eV": 6.48, "stable_charges": null, "transition_levels": [{"charges": "+2/0", "above_valence_band_eV": 2.43, "below_conduction_band_eV": 4.05}, {"charges": "0/-1", "above_valence_band_eV": 5.37, "below_conduction_band_eV": 1.11}, {"charges": "-1/-2", "above_valence_band_eV": 5.51, "below_conduction_band_eV": 0.96}]}}}, "agreement": "This defect has no settled list of stable charges in HSE06 or DD-RSH-CAM, so the functionals aren't compared on those, or on whether it has donor or acceptor levels. Of the levels that can be compared, (+2/0) differs most: r²SCAN, HSE06 and DD-RSH-CAM put it 30%, 32% and 38% of the way up their gaps, and differ by 8% of the gap. These results aren't independent: the hybrids start from r²SCAN's structures and spins, or from each other's, and try no other charge, and r²SCAN takes HSE06's band edges.", "formation_energy_from_the_elements_in_mid_gap": {"about": "The guest comes from its element at 0 K, and any atom that it replaces returns to its own, so no compound limits their chemical potentials. The Fermi level is in the middle of HSE06's gap, and each method has its own lowest charge there. The elements have r²SCAN's structures and magnetic orders in each method, but for weak moments and moves worth under 0.05 eV, and any change that r²SCAN found in a larger supercell is added in each. Unless it's noted otherwise, the r²SCAN and rev-vdW-DF2 values are VASP's, shifted by our DFT code's difference from it on single points in r²SCAN. The HSE06 value comes from the same code and supercells as its levels, with no dispersion forces. The rev-vdW-DF2 value comes from single points in VASP on r²SCAN's structures and spins, at each charge within 0.5 eV of the lowest in r²SCAN. HSE06's and rev-vdW-DF2's formation energies haven't been checked against measurements.", "r²SCAN": {"program": "VASP, shifted towards our DFT code", "charge": 0, "energy_eV": 6.87}, "HSE06": {"program": "our DFT code", "charge": 0, "energy_eV": 7.02, "by_charge_with_fermi_level_at_valence_band_top_eV": {"+2": 3.48, "0": 7.02, "−1": 11.71, "−2": 16.57}}, "rev-vdW-DF2": {"program": "VASP, shifted towards our DFT code", "charge": 0, "energy_eV": 6.44}, "agreement": {"on_the_sign": "they agree", "spread_eV": 0.58, "spread_as_percent_of_the_mean_size": 9}}, "explaining_quantities": {"about": "These are for the first supercell, and the charges that came out stable, except those whose energy is only an estimate. Each functional relaxes from the last one's structure, and stops once it's predicted to gain under 8 meV more (16 in r²SCAN, after its first step), so distances may be a few hundredths of an Å off its own minimum, or still the last one's. One k-point can split bonds that should be equal, by as much as 6% for a soft centre in a narrow gap, and so a splitting of that size doesn't show a real distortion. A guest's move off its site may be false too. Orbitals are Kohn–Sham ones at the supercell's one k-point, which misses the band edges, and count from that functional's own valence-band top with no correction for the cell's charge, so they aren't transition levels. The nearest atoms needn't all be bonded.", "host_band_edges_on_r²SCAN's_structure_with_the_mean_potentials_aligned": {"r²SCAN": {"valence_band_top_eV": 0.0, "conduction_band_bottom_eV": 4.39}, "HSE06": {"valence_band_top_eV": -0.73, "conduction_band_bottom_eV": 4.77}}, "host_static_permittivity_in_r²SCAN_principal_values": [21.9, 27.6, 28.1], "r²SCAN": {"moments_and_shares": "within VASP's atomic spheres", "by_charge": {"+4": {"is_settled": false, "nearest_atoms_Å": {"Zr": [2.49, 2.68, 2.68], "O": [2.55, 2.57, 2.62, 2.65, 2.73, 2.78, 2.79, 2.97, 3.05]}, "largest_move_of_a_host_atom_Å": 1.67, "the_cell's_moment_μB": 0, "highest_filled_orbital": {"eV": -0.15, "percent_on_the_guest": 0}, "lowest_empty_orbital": {"eV": 3.41, "percent_on_the_guest": 1}}, "+3": {"nearest_atoms_Å": {"Zr": [2.47, 2.54, 2.68], "O": [2.58, 2.6, 2.67, 2.67, 2.7, 2.71, 2.87, 2.88, 2.96]}, "largest_move_of_a_host_atom_Å": 2.35, "the_cell's_moment_μB": 1, "moment_on_the_guest_μB": 0.0, "highest_filled_orbital": {"eV": -0.13, "percent_on_the_guest": 0}, "lowest_empty_orbital": {"eV": 0.47, "percent_on_the_guest": 0}}, "+2": {"nearest_atoms_Å": {"Zr": [2.47, 2.54, 2.66], "O": [2.57, 2.58, 2.66, 2.69, 2.7, 2.73, 2.88, 2.89, 2.97]}, "largest_move_of_a_host_atom_Å": 2.4, "the_cell's_moment_μB": 0, "highest_filled_orbital": {"eV": 0.0, "percent_on_the_guest": 0}, "lowest_empty_orbital": {"eV": 4.22, "percent_on_the_guest": 0}}, "0": {"no_atom_moved_in_this_functional": true, "nearest_atoms_Å": {"O": [2.41, 2.41, 2.44, 2.45, 2.76, 2.77, 2.78, 2.81], "Zr": [2.43, 2.57, 2.57]}, "largest_move_of_a_host_atom_Å": 1.24, "the_cell's_moment_μB": 0, "highest_filled_orbital": {"eV": 0.17, "percent_on_the_guest": 1}, "lowest_empty_orbital": {"eV": 4.2, "percent_on_the_guest": 0}}, "-1": {"nearest_atoms_Å": {"O": [2.43, 2.45, 2.45, 2.47, 2.74, 2.77, 2.77, 2.85], "Zr": [2.45, 2.57, 2.61]}, "largest_move_of_a_host_atom_Å": 1.28, "the_cell's_moment_μB": 1, "moment_on_the_guest_μB": 0.0, "highest_filled_orbital": {"eV": 3.16, "percent_on_the_guest": 1}, "lowest_empty_orbital": {"eV": 4.28, "percent_on_the_guest": 0}}, "-2": {"is_settled": false, "nearest_atoms_Å": {"O": [2.42, 2.43, 2.47, 2.5, 2.61, 2.75, 2.79, 2.84], "Zr": [2.45, 2.57, 2.58]}, "largest_move_of_a_host_atom_Å": 1.3, "the_cell's_moment_μB": 0, "highest_filled_orbital": {"eV": 3.18, "percent_on_the_guest": 1}, "lowest_empty_orbital": {"eV": 4.32, "percent_on_the_guest": 0}}}}, "HSE06": {"moments_and_shares": "Hirshfeld's and Voronoi's, in our DFT code", "by_charge": {"+4": {"is_settled": false, "nearest_atoms_Å": {"Zr": [2.49, 2.68, 2.7], "O": [2.53, 2.57, 2.61, 2.65, 2.72, 2.77, 2.79, 2.98, 3.09]}, "largest_move_of_a_host_atom_Å": 1.66, "the_cell's_moment_μB": 0, "highest_filled_orbital": {"eV": -0.15, "percent_on_the_guest": 0}, "lowest_empty_orbital": {"eV": 5.05, "percent_on_the_guest": 4}}, "+2": {"is_settled": false, "nearest_atoms_Å": {"Zr": [2.47, 2.55, 2.65], "O": [2.56, 2.59, 2.65, 2.69, 2.71, 2.75, 2.87, 2.9, 2.96]}, "largest_move_of_a_host_atom_Å": 2.42, "the_cell's_moment_μB": 0, "highest_filled_orbital": {"eV": 0.04, "percent_on_the_guest": 0}, "lowest_empty_orbital": {"eV": 5.42, "percent_on_the_guest": 3}}, "0": {"is_settled": false, "nearest_atoms_Å": {"O": [2.42, 2.42, 2.44, 2.46, 2.75, 2.76, 2.77, 2.8], "Zr": [2.43, 2.57, 2.58]}, "largest_move_of_a_host_atom_Å": 1.25, "the_cell's_moment_μB": 0, "highest_filled_orbital": {"eV": 0.16, "percent_on_the_guest": 1}, "lowest_empty_orbital": {"eV": 5.37, "percent_on_the_guest": 3}}, "-1": {"is_settled": false, "nearest_atoms_Å": {"O": [2.43, 2.44, 2.47, 2.47, 2.74, 2.76, 2.76, 2.84], "Zr": [2.45, 2.58, 2.6]}, "largest_move_of_a_host_atom_Å": 1.3, "the_cell's_moment_μB": 1, "moment_on_the_guest_μB": 0.02, "highest_filled_orbital": {"eV": 3.74, "percent_on_the_guest": 2}, "lowest_empty_orbital": {"eV": 5.45, "percent_on_the_guest": 2}}, "-2": {"is_settled": false, "nearest_atoms_Å": {"O": [2.41, 2.42, 2.49, 2.5, 2.62, 2.74, 2.78, 2.84], "Zr": [2.45, 2.57, 2.58]}, "largest_move_of_a_host_atom_Å": 1.31, "the_cell's_moment_μB": 0, "highest_filled_orbital": {"eV": 3.69, "percent_on_the_guest": 1}, "lowest_empty_orbital": {"eV": 5.46, "percent_on_the_guest": 0}}}}, "DD-RSH-CAM": {"moments_and_shares": "Hirshfeld's and Voronoi's, in our DFT code", "by_charge": {"+4": {"is_settled": false, "nearest_atoms_Å": {"Zr": [2.49, 2.68, 2.72], "O": [2.52, 2.57, 2.6, 2.65, 2.71, 2.75, 2.79, 2.97]}, "largest_move_of_a_host_atom_Å": 1.61, "the_cell's_moment_μB": 0, "highest_filled_orbital": {"eV": -0.15, "percent_on_the_guest": 0}, "lowest_empty_orbital": {"eV": 6.05, "percent_on_the_guest": 5}}, "+2": {"is_settled": false, "nearest_atoms_Å": {"Zr": [2.46, 2.54, 2.63], "O": [2.55, 2.61, 2.64, 2.68, 2.72, 2.75, 2.86, 2.9, 2.95]}, "largest_move_of_a_host_atom_Å": 2.44, "the_cell's_moment_μB": 0, "highest_filled_orbital": {"eV": -0.02, "percent_on_the_guest": 0}, "lowest_empty_orbital": {"eV": 6.36, "percent_on_the_guest": 3}}, "0": {"is_settled": false, "nearest_atoms_Å": {"O": [2.42, 2.44, 2.45, 2.46, 2.73, 2.75, 2.77, 2.8], "Zr": [2.43, 2.57, 2.58]}, "largest_move_of_a_host_atom_Å": 1.28, "the_cell's_moment_μB": 0, "highest_filled_orbital": {"eV": 0.21, "percent_on_the_guest": 1}, "lowest_empty_orbital": {"eV": 6.36, "percent_on_the_guest": 3}}, "-1": {"is_settled": false, "nearest_atoms_Å": {"Zr": [2.44, 2.58, 2.6], "O": [2.44, 2.44, 2.47, 2.48, 2.72, 2.74, 2.77, 2.84]}, "largest_move_of_a_host_atom_Å": 1.33, "the_cell's_moment_μB": 1, "moment_on_the_guest_μB": 0.02, "highest_filled_orbital": {"eV": 4.1, "percent_on_the_guest": 2}, "lowest_empty_orbital": {"eV": 6.39, "percent_on_the_guest": 2}}, "-2": {"is_settled": false, "nearest_atoms_Å": {"O": [2.43, 2.43, 2.48, 2.51, 2.6, 2.75, 2.76, 2.84], "Zr": [2.44, 2.58, 2.58]}, "largest_move_of_a_host_atom_Å": 1.35, "the_cell's_moment_μB": 0, "highest_filled_orbital": {"eV": 4.08, "percent_on_the_guest": 1}, "lowest_empty_orbital": {"eV": 6.42, "percent_on_the_guest": 0}}}}}, "structure": {"host": {"relaxed_in": "r²SCAN", "relaxed_by": "our DFT code", "cell": {"a": 5.286, "b": 5.072, "c": 5.097}, "sites": [["Zr", "4a", 0.0306, 0.2335, 0], ["O", "4a", 0.1342, 0.4323, 0.3583], ["O", "4a", 0.2294, 0.9637, 0.7512]], "starting_structure": "a calculated one from the Materials Project"}, "defect_in_r²SCAN": {"supercell_vectors_Å": [[10.572, 0.0, 0.0], [5.286, -10.144, 0.0], [5.286, 0.0, -10.195]], "the_16_nearest_atoms_from_the_guest_by_charge_Å": {"+4, not settled": [["Zr", 0.54, -2.37, -0.53], ["O", -1.74, 0.0, 1.86], ["O", 0.01, -1.06, -2.34], ["O", 2.23, -1.05, -0.89], ["O", 1.65, 1.81, 1.01], ["Zr", -0.02, 1.09, 2.45], ["Zr", -2.48, 1.0, -0.19], ["O", -1.07, 2.32, 0.98], ["O", 1.45, 1.77, -1.59], ["O", -1.19, 1.98, -1.57], ["O", 1.18, -0.78, 2.61], ["O", -0.87, -2.75, 0.97], ["O", -2.85, -0.81, -1.0], ["Zr", 0.04, 1.05, -3.01], ["Zr", 0.45, 3.18, -0.29], ["Zr", 3.11, 0.8, -0.33]], "+3": [["Zr", 0.88, 2.26, 0.46], ["Zr", -2.27, -1.05, 0.43], ["O", 1.14, 0.81, -2.17], ["O", -0.98, -2.22, -0.94], ["O", -1.49, 0.08, 2.22], ["O", 2.49, 0.96, -0.21], ["Zr", 0.28, -1.28, -2.34], ["O", 1.69, -1.89, -0.92], ["O", 1.18, 0.94, 2.25], ["O", -0.79, -2.25, 1.61], ["O", -2.76, 0.74, -0.35], ["O", -0.78, 2.7, -0.91], ["Zr", 0.32, -0.85, 2.94], ["O", 1.88, -1.81, 1.64], ["O", -1.37, 0.0, -2.82], ["Zr", 0.68, -3.25, 0.41]], "+2": [["Zr", -0.89, -2.26, 0.46], ["Zr", 2.27, 1.05, 0.45], ["O", 0.98, 2.18, -0.93], ["O", -1.29, -0.74, -2.11], ["O", 1.49, -0.08, 2.2], ["Zr", -0.34, 1.19, -2.36], ["O", -2.5, -1.0, -0.1], ["O", -1.69, 1.9, -0.91], ["O", -1.16, -0.94, 2.29], ["O", 2.76, -0.74, -0.36], ["O", 0.79, 2.25, 1.63], ["O", 0.8, -2.72, -0.9], ["O", -1.88, 1.81, 1.65], ["Zr", -0.29, 0.85, 2.96], ["O", 1.37, -0.02, -2.84], ["Zr", -0.67, 3.25, 0.41]], "0": [["O", 1.14, -2.12, 0.16], ["O", 1.28, 1.08, -1.74], ["Zr", -1.08, -0.58, 2.09], ["O", -1.48, 0.5, -1.87], ["O", -0.16, 1.29, 2.08], ["Zr", -0.55, 2.21, -1.19], ["Zr", 2.25, -0.75, -0.99], ["O", 2.58, 0.3, 0.93], ["O", -1.79, -2.06, 0.48], ["O", -2.6, 0.34, 0.93], ["O", 0.56, -1.67, -2.18], ["Zr", 1.83, 2.0, 1.76], ["Zr", -0.47, -3.09, -0.84], ["O", 0.74, 3.18, 0.3], ["Zr", -3.14, -0.69, -0.91], ["O", 0.52, -1.66, 2.85]], "-1": [["O", 1.17, -2.13, 0.11], ["O", 1.32, 1.09, -1.75], ["Zr", -1.14, -0.58, 2.08], ["O", -0.19, 1.3, 2.07], ["O", -1.45, 0.5, -1.93], ["Zr", -0.53, 2.2, -1.23], ["Zr", 2.28, -0.74, -1.03], ["O", -2.59, 0.38, 0.8], ["O", 2.59, 0.28, 0.92], ["O", -1.79, -2.07, 0.43], ["O", 0.59, -1.66, -2.24], ["Zr", 1.83, 1.98, 1.74], ["Zr", -0.44, -3.09, -0.88], ["O", 0.77, 3.17, 0.27], ["Zr", -3.1, -0.68, -0.97], ["O", 0.58, -1.69, 2.81]], "-2, not settled": [["O", 1.14, -2.13, 0.08], ["O", 1.3, 1.11, -1.74], ["Zr", -1.24, -0.54, 2.04], ["O", -0.25, 1.31, 2.09], ["O", -1.47, 0.5, -1.97], ["Zr", -0.59, 2.19, -1.2], ["Zr", 2.25, -0.71, -1.04], ["O", -2.5, 0.47, 0.56], ["O", 2.57, 0.29, 0.93], ["O", -1.84, -2.06, 0.4], ["O", 0.55, -1.65, -2.25], ["Zr", 1.79, 2.0, 1.74], ["Zr", -0.47, -3.08, -0.9], ["O", 0.75, 3.17, 0.29], ["O", 0.55, -1.66, 2.8], ["Zr", -3.12, -0.67, -1.01]]}}}, "notes": {"on all the methods": ["Where this defect is positive or negative, the Ar atom itself probably stays neutral, and the carriers lie mostly on the host's atoms, so those levels aren't Ar's own. It wasn't tested whether the same distortion would hold them without the Ar, and no barrier to it was calculated.", "Charges from +4 to −2 were calculated, in a supercell of 96 atoms whose images lie 10.6 Å apart. There, at one mean-value k-point, away from Γ, VASP relaxed 125 defect structures with PBEsol, and then, with r²SCAN, the best at each charge that the defect held. A relaxation stops, often at its first step in the second functional, once it is predicted to gain under 4 meV more in the first or 8 meV in the second (16 after its first step), and that gain is counted. One that runs out of steps may have up to 50 meV left. The size correction (after Kumagai and Oba) uses a static permittivity of 22 to 28 by axis. Of the structures in PBEsol, 84 began from random places, at charges of +4, +3, +2, +1, 0, −1 and −2, and 14 of these came to no usable end. Where PBEsol left other forms near the best there, the lowest few were relaxed in r²SCAN too. That stage, with its finds carried to nearby charges, lowered the first supercell's own state by 0.29 eV at +2.", "Only its likeliest places and some random ones were calculated, so a lower one may have been missed.", "A guest that takes a host atom's site, and leaves that atom between the others, can count as this defect too, but the search often misses such forms. The values aren't compared with those of the two as separate defects, which may cost less.", "Only the nearest neighbours are listed, so longer bonds may be left out.", "Every value leaves out spin–orbit coupling, which in r²SCAN hardly changes the host's gap.", "The host was relaxed with its symmetry kept. On a coarser k-mesh that both codes took, VASP's gap with the supercell's PAW files differs from our DFT code's in HSE06 by +0.004 eV (+0.1%), and in DD-RSH-CAM by +0.013 eV (+0.2%).", "DD-RSH-CAM's share of exact exchange comes from the electronic permittivity in r²SCAN, and wasn't made self-consistent. Fitted to the screening in the random-phase approximation on r²SCAN's bands, its inverse range is 1.49 Å⁻¹.", "The search can still miss a lower structure. In 91 settled defects of a random sample, twelve further random starting structures at each charge that they held lowered the least energy at some Fermi level by over 0.1 eV in 11, in r²SCAN's first supercell. The median of those falls was 0.4 eV (17% of the gap), and the largest 1.9 eV. Counting unstable charges too, 27 of 424 states fell by over 0.1 eV. This record's values include no such further random structures.", "At a charge of +2, the stage with random starts replaced the search's earlier state, for a gain of under 0.5 eV. That earlier state didn't go on to any larger supercell or hybrid, where it could be the lower. ", "To scale any error here, 0.1 eV is 1.8% of this crystal's gap in HSE06. The tests and other runs of ours that the methods' notes cite mostly used earlier builds of the programs."], "on r²SCAN": ["Aligned by the mean electrostatic potential, HSE06's valence-band top lies 0.73 eV below r²SCAN's, and its conduction-band bottom 0.38 eV above r²SCAN's, whose gap is 4.39 eV with the supercell's settings. Unless it is said below, a deep level stays put while those edges move, so its depth changes by that edge's shift.", "With r²SCAN, VASP also relaxed the states that are stable or nearly so in a larger supercell, of 192 atoms whose images lie 14.4 Å apart, and corrected them likewise. That changed their energies by +0.19 eV at +4, +0.15 eV at +3, +0.06 eV at +2, −0.03 eV at +1, −0.10 eV at 0, −0.12 eV at −1 and −0.19 eV at −2. The results include those changes, while the structures and the relaxation that follows a capture are the first cell's. Any other charge takes the change of the nearest one that was repeated. Counting from the valence-band top, the first cell alone gave (+4/+3) at 0.46 eV; (+3/+2) at 0.69 eV; (+2/0) at 1.75 eV; (0/−1) at 4.58 eV; (−1/−2) at 4.85 eV. Not all of that is settled. A still larger cell might move the formation energy by up to as much again, either way.", "The level (+2/0) takes more than one electron at once (negative U), and there the charge +1 lies 0.43 eV higher.", "At a charge of 0, it has 8 O at 2.41 to 2.81 Å and 3 Zr at 2.43 to 2.57 Å, and one O atom has moved 1.2 Å away from it. At a charge of −1, with one unpaired electron and 78% of the atoms' spin on two Zr, it has 8 O at 2.43 to 2.85 Å and 3 Zr at 2.45 to 2.61 Å, and one O atom has moved 1.3 Å away from it. At a charge of +2, it has 3 Zr at 2.47 to 2.66 Å and 9 O at 2.57 to 2.97 Å, and one O atom has moved 2.4 Å away from it, and two O have formed a bond of 1.48 Å. At a charge of −2, it has 8 O at 2.42 to 2.84 Å and 3 Zr at 2.45 to 2.58 Å, and one O atom has moved 1.3 Å away from it. At a charge of +3, with one unpaired electron and 71% of the atoms' spin on two O, it has 3 Zr at 2.47 to 2.68 Å and 9 O at 2.58 to 2.96 Å, and one O atom has moved 2.4 Å away from it, and two O have formed a bond of 1.35 Å.", "At a charge of +2 the defect can capture an electron from the conduction-band bottom, which frees 3.40 eV. The atoms then rearrange, by 18.8 amu^½ Å in mass-weighted distance. An atom moves by 1.5 Å or more, even to the nearest copy of the final structure. Any error in HSE06's gap passes into these energies. This capture is at the level (+2/+1), 2.10 eV above the valence-band top and 3.40 eV below the conduction-band bottom. That isn't among the levels above, since the state at a charge of +1 misses being stable by 0.43 eV where it comes nearest. In that state, with one unpaired electron and 87% of the atoms' spin on two O, it has 8 O at 2.42 to 2.83 Å and 3 Zr at 2.44 to 2.61 Å, and one O atom has moved 1.3 Å away from it. With the atoms held, the captured electron's level lies near its band as the supercell's own run has that, which needn't be at the edge from which these energies count. So it may be mixed with that band's states, which would weaken the forces, and the relaxation energy, the phonons' energy, the Huang–Rhys factor, the barrier and any emission aren't settled. One pair of parabolas doesn't describe so long a move, so the phonons' energy, the Huang–Rhys factor and the barrier can't be trusted. The electron is taken from its band's edge, though by this method it first traps itself in this crystal, by perhaps 0.28 eV, which would lower the zero-phonon line by as much. In our tests of an earlier version of this method in GaN, emission peaks were 0.15 to 0.9 eV too low, or 4 to 26% of its gap.", "The spin isn't settled, since in the first supercell, with two unpaired electrons the charge of −2 lies only about 0.09 eV higher than with none.", "At a charge of +4, some of the holes are in a bond between the host's own O atoms. In r²SCAN the lowest such bond that we found in the perfect crystal, calculated likewise, has its own level (+2/0) 0.56 eV above the valence-band top. The defect's state in r²SCAN lies 0.09 eV higher than it would with such holes in such bonds far away, so they are taken as the host's, and that method counts no charge from +4 up. Whether a charge more positive than +3 is stable isn't known, since that turns on an energy that this method can't give.", "These numbers aren't settled, and are only for information. With the Fermi level at the valence-band top, the formation energy came out at 2.50 eV at a charge of +4. Counted from the valence-band top, the runs put the level (+4/+3) at 0.42 eV.", "The level (+3/+2) lies inside r²SCAN's own valence band, and would leave the gap if it moved with that edge to HSE06's. By this method, the last hole at a charge of +3 is bound hardly more deeply, if at all, than one that traps itself in the perfect crystal, which gains 0.52 eV with its self-interaction avoided. So it may belong or pass to the host, and that charge may not be stable. The charge −1 is stable by only 0.11 eV, which is within this method's error, so it may not be stable at all. HSE06 often makes so wide a gap too narrow, by a few tenths of an eV or, in the widest, by over 2 eV, so levels may lie further from one edge or both than is given, and one just inside the true gap may be missed. The edges' error also passes into the formation energies of charged states, and of those with a shallow or localised carrier.", "At a charge of +3 or +2, some of the holes are in a bond between the host's own O atoms. In r²SCAN the lowest such bond that we found in the perfect crystal, calculated likewise, has its own level (+2/0) 0.56 eV above the valence-band top. To move two of the defect's holes into one far away would cost 1.59 eV at +3 and 2.22 eV at +2.", "The chemical potentials rest on energies at 0 K in r²SCAN, by our DFT code, of the elements, the host and any competing phases, each relaxed within its symmetry and searched for lower magnetic states in small cells. Those phases were picked from lists of known and predicted crystals by earlier calculations and learned potentials' estimates, so one may have been missed. Unmeasured cells that seem to be only the host with a little of the guest weren't counted.", "Between the charges +4 and +3 this Ar's Bader charge changes by only 0.01 e, so the carriers that make that difference probably lie mostly on the host's atoms.", "Between the charges +3 and +2 this Ar's Bader charge changes by only 0.01 e, so the carriers that make that difference probably lie mostly on the host's atoms.", "Between the charges +2 and 0 this Ar's Bader charge changes by only 0.01 e, so the carriers that make that difference probably lie mostly on the host's atoms.", "Between the charges 0 and −1 this Ar's Bader charge changes by only 0.01 e, so the carriers that make that difference probably lie mostly on the host's atoms.", "Between the charges −1 and −2 this Ar's Bader charge changes by only 0.01 e, so the carriers that make that difference probably lie mostly on the host's atoms.", "At a charge of +3 and +2 it has in effect taken one O's site in the first supercell, so the atom without a site is the host's."], "on HSE06": ["Our DFT code then relaxed the perfect cell and eight of the defect's structures in HSE06, on the same lattice. The perfect cell's atoms moved by up to 0.02 Å, which gained 0.05 eV, and the defect's structures were given the same moves beforehand. The valence-band top and the gap of 5.53 eV are HSE06's by our DFT code for the crystal's own cell, whose atoms were relaxed likewise, but on a k-mesh and with its symmetry kept. That widened the gap by 0.03 eV.", "At a charge of +4, some of the holes are in a bond between the host's own O atoms. In HSE06 the lowest such bond that we found in the perfect crystal, calculated likewise, has its own level (+2/0) 0.73 eV above the valence-band top. The defect's state in HSE06 lies 0.22 eV higher than it would with such holes in such bonds far away, so they are taken as the host's, and that method counts no charge from +4 up. Whether a charge more positive than +2 is stable isn't known.", "At each structure's end our DFT code searched for a lower electronic state, with the net spin free. The atoms were held in that search, so it can miss a state that is lower only once they have moved. For the states that count it found none more than 0.03 eV lower.", "With r²SCAN, VASP also relaxed the states that are stable or nearly so in a larger supercell, of 192 atoms whose images lie 14.4 Å apart, and corrected them likewise. That changed their energies by +0.19 eV at +4, +0.15 eV at +3, +0.06 eV at +2, −0.03 eV at +1, −0.10 eV at 0, −0.12 eV at −1 and −0.19 eV at −2. HSE06 wasn't run in that cell, and its energies at those charges are given the same changes. Any other charge takes the change of the nearest one that was repeated.", "As the Fermi level rises through the gap, the defect's charge seems to go from +4 to +2, then 0, then −1, then −2. (+4/+2) isn't settled, and came out 0.62 eV above the valence-band top and 4.91 eV below the conduction-band bottom. It takes more than one electron at once, but there the charge +3 lies 0.06 eV higher, so near that a negative U isn't shown. (+2/0) lies 1.77 eV above the valence-band top and 3.76 eV below the conduction-band bottom. It takes more than one electron at once (negative U), and there the charge +1 lies 0.54 eV higher. (0/−1) lies 4.70 eV above the valence-band top and 0.83 eV below the conduction-band bottom. (−1/−2) lies 4.86 eV above the valence-band top and 0.67 eV below the conduction-band bottom.", "Counting from the valence-band top, the study from r²SCAN's energies, in HSE06's gap of 5.50 eV on r²SCAN's structure, has (+4/+3) at 0.42 eV; (+3/+2) at 0.60 eV; (+2/0) at 1.67 eV; (0/−1) at 4.56 eV; (−1/−2) at 4.79 eV. Not all of that study's levels are settled.", "At a charge of 0, it has 8 O at 2.42 to 2.80 Å and 3 Zr at 2.43 to 2.58 Å, and one O atom has moved 1.3 Å away from it. At a charge of −1, with one unpaired electron and 68% of the atoms' spin on two Zr, it has 8 O at 2.43 to 2.84 Å and 3 Zr at 2.45 to 2.60 Å, and one O atom has moved 1.3 Å away from it. At a charge of +2, it has 3 Zr at 2.47 to 2.65 Å and 9 O at 2.56 to 2.96 Å, and one O atom has moved 2.4 Å away from it, and two O have formed a bond of 1.42 Å. At a charge of −2, it has 8 O at 2.41 to 2.84 Å and 3 Zr at 2.45 to 2.58 Å, and one O atom has moved 1.3 Å away from it. At a charge of +4, it has 3 Zr at 2.49 to 2.70 Å and 8 O at 2.53 to 2.98 Å, and one O atom has moved 1.7 Å away from it, and two O have formed a bond of 1.43 Å.", "The defect's own relaxation in HSE06 gained 0.11 eV at +4, 0.11 eV at +3, 0.07 eV at +2, 0.03 eV at +1, 0.03 eV at 0, 0.03 eV at −1 and 0.04 eV at −2.", "At a charge of −1 the defect can capture a hole from the valence-band top, which frees 4.70 eV. The atoms then move, by 2.4 amu^½ Å in mass-weighted distance, and give 1.06 eV to phonons, so the emission peaks at 3.63 eV. Of that relaxation, 0.24 eV is the correction for the cell's size, mostly for the ions' polarisation beyond it. The motion and its forces are only those within the cell. By the forces that set off that motion, the phonons' mean energy is 62 meV, and so the Huang–Rhys factor is 17. That makes the band 0.60 eV wide at half its height in the cold, and 0.66 eV at 300 K. The two states' parabolas cross 3.1 eV up, which is the classical barrier to capture without light. Any error in HSE06's gap passes into these energies. Stiff modes rule the phonons' mean energy, so the Huang–Rhys factor is a lower bound. This hybrid's light, as it's calculated here, wasn't checked against measurement.", "The charge −1 is stable by only 0.08 eV, which is within this method's error, so it may not be stable at all. HSE06 often makes so wide a gap too narrow, by a few tenths of an eV or, in the widest, by over 2 eV, so levels may lie further from one edge or both than is given, and one just inside the true gap may be missed.", "At a charge of +2, some of the holes are in a bond between the host's own O atoms. In HSE06 the lowest such bond that we found in the perfect crystal, calculated likewise, has its own level (+2/0) 0.73 eV above the valence-band top. To move two of the defect's holes into one far away would cost 2.08 eV at +2.", "At a charge of +2 it has in effect taken one O's site in the first supercell, so the atom without a site is the host's."], "on DD-RSH-CAM": ["Our DFT code then relaxed the perfect cell and eight of the defect's structures in DD-RSH-CAM, on the same lattice. The perfect cell's atoms moved by up to 0.06 Å, which gained 0.20 eV, and the defect's structures were given the same moves beforehand. The valence-band top and the gap of 6.48 eV are DD-RSH-CAM's by our DFT code for the crystal's own cell, whose atoms were relaxed likewise, but on a k-mesh and with its symmetry kept. That widened the gap by 0.08 eV. DD-RSH-CAM's share of exact exchange falls from 100% at short range to 20% at long range, which is the inverse of the crystal's electronic permittivity, and is half way between at 0.3 Å. Where a band edge is made of d levels whose shell isn't full, DD-RSH-CAM's gap can be far too wide: by 1 to 3 eV in the monoxides from MnO to NiO (Liu et al., 2020, J. Phys.: Condens. Matter 32, 015502). In our tests it is 0.7 eV too wide in TiO₂, whose shell is empty, and in LiCoO₂, whose cobalt has no moment, it is 6.5 eV where HSE06 gives 4.2.", "At a charge of +4, some of the holes are in a bond between the host's own O atoms. In DD-RSH-CAM the lowest such bond that we found in the perfect crystal, calculated likewise, has its own level (+2/0) 1.41 eV above the valence-band top. The defect's state in DD-RSH-CAM lies 0.32 eV higher than it would with such holes in such bonds far away, so they are taken as the host's, and that method counts no charge from +4 up. Whether a charge more positive than +2 is stable isn't known.", "At each structure's end our DFT code searched for a lower electronic state, with the net spin free. The atoms were held in that search, so it can miss a state that is lower only once they have moved. For the states that count it found none more than 0.03 eV lower.", "With r²SCAN, VASP also relaxed the states that are stable or nearly so in a larger supercell, of 192 atoms whose images lie 14.4 Å apart, and corrected them likewise. That changed their energies by +0.19 eV at +4, +0.15 eV at +3, +0.06 eV at +2, −0.03 eV at +1, −0.10 eV at 0, −0.12 eV at −1 and −0.19 eV at −2. DD-RSH-CAM wasn't run in that cell, and its energies at those charges are given the same changes. Any other charge takes the change of the nearest one that was repeated.", "As the Fermi level rises through the gap, the defect's charge seems to go from +4 to +2, then 0, then −1, then −2. (+4/+2) isn't settled, and came out 1.25 eV above the valence-band top and 5.23 eV below the conduction-band bottom. It takes more than one electron at once, but there the charge +3 lies 0.05 eV higher, so near that a negative U isn't shown. (+2/0) lies 2.43 eV above the valence-band top and 4.05 eV below the conduction-band bottom. It takes more than one electron at once (negative U), and there the charge +1 lies 0.43 eV higher. (0/−1) lies 5.37 eV above the valence-band top and 1.11 eV below the conduction-band bottom. (−1/−2) lies 5.51 eV above the valence-band top and 0.96 eV below the conduction-band bottom.", "Counting from the valence-band top, the study from r²SCAN's energies, in HSE06's gap of 5.5 eV, has (+4/+3) at 0.42 eV; (+3/+2) at 0.60 eV; (+2/0) at 1.67 eV; (0/−1) at 4.56 eV; (−1/−2) at 4.79 eV. That puts (+4/+3) 5.07 eV, (+3/+2) 4.90 eV, (+2/0) 3.83 eV, (0/−1) 0.94 eV and (−1/−2) 0.71 eV below HSE06's conduction-band bottom. Not all of that study's levels are settled.", "At a charge of 0, it has 8 O at 2.42 to 2.80 Å and 3 Zr at 2.43 to 2.58 Å, and one O atom has moved 1.3 Å away from it. At a charge of −1, with one unpaired electron and 68% of the atoms' spin on two Zr, it has 3 Zr at 2.44 to 2.60 Å and 8 O at 2.44 to 2.84 Å, and one O atom has moved 1.3 Å away from it. At a charge of +2, it has 3 Zr at 2.46 to 2.63 Å and 9 O at 2.55 to 2.95 Å, and one O atom has moved 2.4 Å away from it, and two O have formed a bond of 1.41 Å. At a charge of −2, it has 8 O at 2.43 to 2.84 Å and 3 Zr at 2.44 to 2.58 Å, and one O atom has moved 1.3 Å away from it. At a charge of +4, it has 3 Zr at 2.49 to 2.72 Å and 8 O at 2.52 to 2.97 Å, and one O atom has moved 1.6 Å away from it, and two O have formed a bond of 1.42 Å.", "The defect's own relaxation in DD-RSH-CAM gained 0.31 eV at +4, 0.30 eV at +3, 0.19 eV at +2, 0.10 eV at +1, 0.10 eV at 0, 0.13 eV at −1 and 0.16 eV at −2.", "The following capture's numbers are only for information, and aren't settled, since one of its two states isn't counted as stable. At a charge of +2 the defect can capture an electron from the conduction-band bottom, which frees 3.62 eV. Its luminescence isn't settled, since a carrier has a wide orbital, which in so small a cell gains too much by exchange with itself, so these numbers are only for information. The atoms then rearrange, by 19.1 amu^½ Å in mass-weighted distance, and give 3.13 eV to phonons, so the emission peaks at 0.49 eV. Of that relaxation, 0.25 eV is the correction for the cell's size, mostly for the ions' polarisation beyond it. The motion and its forces are only those within the cell. An atom moves by 1.5 Å or more, even to the nearest copy of the final structure. By the forces that set off that motion, the phonons' mean energy is 16 meV, and so the Huang–Rhys factor is 198. That makes the band 0.52 eV wide at half its height in the cold, and 0.96 eV at 300 K. The two states' parabolas cross 0.02 eV up, which is the classical barrier to capture without light. Any error in DD-RSH-CAM's gap passes into these energies. This capture is at the level (+2/+1), 2.86 eV above the valence-band top and 3.62 eV below the conduction-band bottom. That isn't among the levels above, since the state at a charge of +1 misses being stable by 0.43 eV where it comes nearest. In that state, with one unpaired electron and 91% of the atoms' spin on two O, it has 8 O at 2.43 to 2.83 Å and 3 Zr at 2.46 to 2.61 Å, and one O atom has moved 1.3 Å away from it.", "The charge −1 is stable by only 0.07 eV, which is within this method's error, so it may not be stable at all.", "At a charge of +2, some of the holes are in a bond between the host's own O atoms. In DD-RSH-CAM the lowest such bond that we found in the perfect crystal, calculated likewise, has its own level (+2/0) 1.41 eV above the valence-band top. To move two of the defect's holes into one far away would cost 2.05 eV at +2.", "At a charge of +2 it has in effect taken one O's site in the first supercell, so the atom without a site is the host's."]}, "run_times": ["HSE06 single point, with a search for lower states, in our DFT code (96 atoms): 512 s on 8 vCPUs (AMD EPYC).", "HSE06 relaxation, with a search for lower states, in our DFT code (96 atoms): 405 s on 8 vCPUs (AMD EPYC).", "HSE06 band edges of the host in our DFT code (12 atoms): 16 s on 16 vCPUs (AMD EPYC).", "HSE06 relaxation of the host's own cell in our DFT code (12 atoms): 37 s on 8 vCPUs (AMD EPYC).", "HSE06 band edges of the host in our DFT code (12 atoms): 73 s on 8 vCPUs (Intel Xeon).", "HSE06 relaxation, with a search for lower states, in our DFT code, 8 runs (97 atoms): 19 to 34 s each on one H200.", "DD-RSH-CAM single point, with a search for lower states, in our DFT code (96 atoms): 825 s on 8 vCPUs (AMD EPYC).", "DD-RSH-CAM relaxation, with a search for lower states, in our DFT code, 2 runs (96 to 97 atoms): 855 to 1,905 s each on 8 vCPUs (AMD EPYC).", "DD-RSH-CAM band edges of the host in our DFT code (12 atoms): 26 s on 16 vCPUs (AMD EPYC).", "DD-RSH-CAM relaxation of the host's own cell in our DFT code (12 atoms): 79 s on 8 vCPUs (AMD EPYC).", "DD-RSH-CAM band edges of the host in our DFT code (12 atoms): 36 s on 8 vCPUs (AMD EPYC).", "DD-RSH-CAM relaxation, with a search for lower states, in our DFT code, 8 runs (97 atoms): 30 to 78 s each on one H200.", "HSE06 single point, with a search for lower states, in our DFT code (97 atoms): 12 s on one H200.", "DD-RSH-CAM single point, with a search for lower states, in our DFT code (97 atoms): 31 s on one H200.", "HSE06 single point of a reference in our DFT code (1 atoms): 6 s on 8 vCPUs (AMD EPYC).", "r²SCAN single point, with a search for lower states, in our DFT code, 7 runs (96 to 97 atoms): 68 to 181 s each on 8 vCPUs (AMD EPYC).", "r²SCAN single point of a reference in our DFT code (1 atoms): 6 s on 8 vCPUs (Intel Xeon).", "G₀W₀ of the host in our DFT code (12 atoms): 18 s on 16 vCPUs (AMD EPYC).", "G₀W₀ of a doped supercell in our DFT code, 4 runs (97 atoms): 110 to 122 s each on 16 vCPUs (AMD EPYC)."]}